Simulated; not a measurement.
{"series": "Non-metal atoms through graphene with a single C vacancy", "what_changes": "the atom", "about": "These values are gathered from the members' own records, and the series may have further members that aren't given here. A pair of members is compared in the methods that have both. The methods disagree on it if two put it in opposite orders, each by more than any stated margin, and it's otherwise too close to tell if one is within that margin. Signs are counted likewise. A percentage is null where the mean size is within the margin. Agreement between methods doesn't show that they're right.", "quantities": [{"quantity": "the barrier for one neutral atom to pass through, from where it lands on the upper face (0 where it falls into the opening; a low one can hide a deep trap, as it leaves out the energy to get away), in eV", "methods_and_checks": ["Plane-wave PAW DFT in VASP 6.6.1, on a neutral, free-standing sheet. r²SCAN+rVV10 (in TaS₂ and NbS₂, rev-vdW-DF2) relaxed the minima and paths, which the learned potential PET-MAD-S 1.6 proposed, and the other functionals are single points at its structures. Energies are static, with no zero-point terms. This kind missed its only measured barrier: r²SCAN+rVV10 gives 4.2 eV for H through flat graphene, four times the 1.0 eV that one lab infers for it (Sun et al., arXiv:1912.09220), perhaps of another process. H's binding to graphene is within 3% of a value inferred from its lifetime on graphite, and Si's bond in graphene's vacancy within 4% of its imaged length. Six of seven observed sites or moments are right. The exception is H on h-BN, which is seen on B in a thin film, and here rests unbonded. Nothing is checked for the chalcogenides, or for a barrier at a defect. The search can miss a lower path or minimum. Two random cases that were searched again, harder and from another seed, gave the same within 1 meV, which is too few to say how often. The cell's size is still untested for atoms. The other functionals are at the main one's lattice constant, so part of their spread is strain. In graphene and h-BN, RPBE gains about 0.8 eV for each Å by which the sheet's bonds lengthen in all, which can be most of a low barrier, and rev-vdW-DF2 a third of that. "], "members": [{"member": "H", "note": "In r²SCAN+rVV10 the top lies 3.7 eV under the free atom, so the barrier and any rate are only those of moving between two bound sites, and not of getting free. In r²SCAN+rVV10 the opening holds the atom 3.4 eV more tightly than the perfect sheet's face does, so getting away costs more than passing. At the top the sheet's bonds are 0.42 Å shorter in all than at the landing. By a fit across our cases, that alone raises RPBE+D3(0)'s value by about 0.3 eV, as the sheet isn't at its own lattice constant, so the spread here isn't that of the fully relaxed methods.", "r²SCAN+rVV10": 0.53, "HSE06+D3(BJ)": 0.46, "rev-vdW-DF2": 0.62, "RPBE+D3(0)": 0.78}, {"member": "C", "note": "From above the atom relaxes as far as it does from below, so no barrier was found on the way in. What holds it back is the depth of its minimum. In r²SCAN+rVV10 the opening holds the atom 14.5 eV more tightly than the perfect sheet's face does, so getting away costs more than passing. The guest is one of the sheet's own elements, so it can fill an empty site, or change places with one of the sheet's atoms. Only its own passage was searched, and such an exchange may be far easier, so no rate is given.", "r²SCAN+rVV10": 0.0}, {"member": "N", "note": "From above the atom relaxes as far as it does from below, so no barrier was found on the way in. What holds it back is the depth of its minimum. Another drop stopped further out, at a height of 1.6 Å and 8.0 eV higher in r²SCAN+rVV10, and the hop in from there wasn't climbed. In r²SCAN+rVV10 the opening holds the atom 11.2 eV more tightly than the perfect sheet's face does, so getting away costs more than passing.", "r²SCAN+rVV10": 0.0}, {"member": "O", "note": "In r²SCAN+rVV10 no hump of the path rises 0.02 eV over its highest minimum, so that minimum is given as its top. In r²SCAN+rVV10 the top lies 7.6 eV under the free atom, so the barrier and any rate are only those of moving between two bound sites, and not of getting free. In r²SCAN+rVV10 the opening holds the atom 5.8 eV more tightly than the perfect sheet's face does, so getting away costs more than passing.", "r²SCAN+rVV10": 0.0, "HSE06+D3(BJ)": 0.0, "rev-vdW-DF2": 0.0, "RPBE+D3(0)": 0.0}, {"member": "F", "note": "In r²SCAN+rVV10 the top lies 1.7 eV under the free atom, so the barrier and any rate are only those of moving between two bound sites, and not of getting free. At the top the sheet's bonds are 0.75 Å shorter in all than at the landing. By a fit across our cases, that alone raises RPBE+D3(0)'s value by about 0.6 eV, as the sheet isn't at its own lattice constant, so the spread here isn't that of the fully relaxed methods.", "r²SCAN+rVV10": 2.74, "HSE06+D3(BJ)": 2.74, "rev-vdW-DF2": 3.05, "RPBE+D3(0)": 3.3}, {"member": "Si", "note": "In r²SCAN+rVV10 the top lies 8.0 eV under the free atom, so the barrier and any rate are only those of moving between two bound sites, and not of getting free. In r²SCAN+rVV10 the opening holds the atom 8.1 eV more tightly than the perfect sheet's face does, so getting away costs more than passing. At the top the sheet's bonds are 0.61 Å shorter in all than at the landing. By a fit across our cases, that alone raises RPBE+D3(0)'s value by about 0.5 eV, as the sheet isn't at its own lattice constant, so the spread here isn't that of the fully relaxed methods.", "r²SCAN+rVV10": 0.72, "HSE06+D3(BJ)": 0.58, "rev-vdW-DF2": 0.98, "RPBE+D3(0)": 1.29}, {"member": "S", "note": "In r²SCAN+rVV10 the top lies 4.7 eV under the free atom, so the barrier and any rate are only those of moving between two bound sites, and not of getting free. In r²SCAN+rVV10 the opening holds the atom 6.6 eV more tightly than the perfect sheet's face does, so getting away costs more than passing.", "r²SCAN+rVV10": 2.38, "HSE06+D3(BJ)": 2.43, "rev-vdW-DF2": 2.55, "RPBE+D3(0)": 2.78}, {"member": "Cl", "note": "In r²SCAN+rVV10 the top lies 1.1 eV over the free atom, so a landed atom leaves the sheet more easily than it passes, unless leaving has as high a barrier, which wasn't calculated.", "r²SCAN+rVV10": 4.04, "HSE06+D3(BJ)": 3.92, "rev-vdW-DF2": 4.25, "RPBE+D3(0)": 4.61}, {"member": "Se", "note": "In r²SCAN+rVV10 the top lies 1.7 eV under the free atom, so the barrier and any rate are only those of moving between two bound sites, and not of getting free. In r²SCAN+rVV10 the opening holds the atom 5.5 eV more tightly than the perfect sheet's face does, so getting away costs more than passing.", "r²SCAN+rVV10": 3.98, "HSE06+D3(BJ)": 4.01, "rev-vdW-DF2": 4.04, "RPBE+D3(0)": 4.25}, {"member": "Br", "note": "In r²SCAN+rVV10 the top lies 3.1 eV over the free atom, so a landed atom leaves the sheet more easily than it passes, unless leaving has as high a barrier, which wasn't calculated.", "r²SCAN+rVV10": 5.43, "HSE06+D3(BJ)": 5.33, "rev-vdW-DF2": 5.53, "RPBE+D3(0)": 6.01}], "agreement": {"margin": 0.1, "all methods": {"on_each_member's_sign": {"agree": 7, "disagree": 0, "too_close_to_tell": 1}, "on_each_pair's_order": {"agree": 27, "disagree": 0, "too_close_to_tell": 1}}, "HSE06+D3(BJ) against r²SCAN+rVV10": {"on_each_member's_sign": {"agree": 7, "disagree": 0, "too_close_to_tell": 1}, "on_each_pair's_order": {"agree": 27, "disagree": 0, "too_close_to_tell": 1}, "mean_difference": -0.0437, "mean_absolute_difference_as_percent_of_the_mean_size": 2.6, "mean_absolute_difference_in_changes_between_members_as_percent_of_their_mean_size": 3.7}, "rev-vdW-DF2 against r²SCAN+rVV10": {"on_each_member's_sign": {"agree": 7, "disagree": 0, "too_close_to_tell": 1}, "on_each_pair's_order": {"agree": 27, "disagree": 0, "too_close_to_tell": 1}, "mean_difference": 0.15, "mean_absolute_difference_as_percent_of_the_mean_size": 6.1, "mean_absolute_difference_in_changes_between_members_as_percent_of_their_mean_size": 5.5}, "RPBE+D3(0) against r²SCAN+rVV10": {"on_each_member's_sign": {"agree": 7, "disagree": 0, "too_close_to_tell": 1}, "on_each_pair's_order": {"agree": 27, "disagree": 0, "too_close_to_tell": 1}, "mean_difference": 0.4, "mean_absolute_difference_as_percent_of_the_mean_size": 16.1, "mean_absolute_difference_in_changes_between_members_as_percent_of_their_mean_size": 10.2}}}, {"quantity": "the atom's binding energy in the deepest minimum that was found at the opening with the sheet's atoms in their places, from the free atom (positive where it binds), in eV", "methods_and_checks": ["Plane-wave PAW DFT in VASP 6.6.1, on a neutral, free-standing sheet. r²SCAN+rVV10 (in TaS₂ and NbS₂, rev-vdW-DF2) relaxed the minima and paths, which the learned potential PET-MAD-S 1.6 proposed, and the other functionals are single points at its structures. Energies are static, with no zero-point terms. This kind missed its only measured barrier: r²SCAN+rVV10 gives 4.2 eV for H through flat graphene, four times the 1.0 eV that one lab infers for it (Sun et al., arXiv:1912.09220), perhaps of another process. H's binding to graphene is within 3% of a value inferred from its lifetime on graphite, and Si's bond in graphene's vacancy within 4% of its imaged length. Six of seven observed sites or moments are right. The exception is H on h-BN, which is seen on B in a thin film, and here rests unbonded. Nothing is checked for the chalcogenides, or for a barrier at a defect. The search can miss a lower path or minimum. Two random cases that were searched again, harder and from another seed, gave the same within 1 meV, which is too few to say how often. The cell's size is still untested for atoms. The other functionals are at the main one's lattice constant, so part of their spread is strain. In graphene and h-BN, RPBE gains about 0.8 eV for each Å by which the sheet's bonds lengthen in all, which can be most of a low barrier, and rev-vdW-DF2 a third of that. "], "members": [{"member": "H", "r²SCAN+rVV10": 4.23, "HSE06+D3(BJ)": 4.28, "rev-vdW-DF2": 4.47, "RPBE+D3(0)": 4.4}, {"member": "C", "r²SCAN+rVV10": 15.54, "HSE06+D3(BJ)": 16.07, "rev-vdW-DF2": 15.48, "RPBE+D3(0)": 14.99}, {"member": "N", "r²SCAN+rVV10": 11.66, "HSE06+D3(BJ)": 12.08, "rev-vdW-DF2": 11.98, "RPBE+D3(0)": 11.49}, {"member": "O", "r²SCAN+rVV10": 7.58, "HSE06+D3(BJ)": 7.73, "rev-vdW-DF2": 7.89, "RPBE+D3(0)": 7.23}, {"member": "F", "r²SCAN+rVV10": 4.43, "HSE06+D3(BJ)": 4.33, "rev-vdW-DF2": 4.91, "RPBE+D3(0)": 4.61}, {"member": "Si", "r²SCAN+rVV10": 8.67, "HSE06+D3(BJ)": 8.96, "rev-vdW-DF2": 8.48, "RPBE+D3(0)": 7.97}, {"member": "S", "r²SCAN+rVV10": 7.13, "HSE06+D3(BJ)": 7.49, "rev-vdW-DF2": 7.16, "RPBE+D3(0)": 6.69}, {"member": "Cl", "r²SCAN+rVV10": 2.92, "HSE06+D3(BJ)": 2.96, "rev-vdW-DF2": 3.29, "RPBE+D3(0)": 3.17}, {"member": "Se", "r²SCAN+rVV10": 5.71, "HSE06+D3(BJ)": 6.03, "rev-vdW-DF2": 5.79, "RPBE+D3(0)": 5.32}, {"member": "Br", "r²SCAN+rVV10": 2.37, "HSE06+D3(BJ)": 2.39, "rev-vdW-DF2": 2.69, "RPBE+D3(0)": 2.59}], "agreement": {"margin": 0.1, "all methods": {"on_each_member's_sign": {"agree": 10, "disagree": 0}, "on_each_pair's_order": {"agree": 44, "disagree": 0, "too_close_to_tell": 1}}, "HSE06+D3(BJ) against r²SCAN+rVV10": {"on_each_member's_sign": {"agree": 10, "disagree": 0}, "on_each_pair's_order": {"agree": 44, "disagree": 0, "too_close_to_tell": 1}, "mean_difference": 0.208, "mean_absolute_difference_as_percent_of_the_mean_size": 3.2, "mean_absolute_difference_in_changes_between_members_as_percent_of_their_mean_size": 5.2}, "rev-vdW-DF2 against r²SCAN+rVV10": {"on_each_member's_sign": {"agree": 10, "disagree": 0}, "on_each_pair's_order": {"agree": 45, "disagree": 0}, "mean_difference": 0.19, "mean_absolute_difference_as_percent_of_the_mean_size": 3.4, "mean_absolute_difference_in_changes_between_members_as_percent_of_their_mean_size": 5.3}, "RPBE+D3(0) against r²SCAN+rVV10": {"on_each_member's_sign": {"agree": 10, "disagree": 0}, "on_each_pair's_order": {"agree": 45, "disagree": 0}, "mean_difference": -0.178, "mean_absolute_difference_as_percent_of_the_mean_size": 4.9, "mean_absolute_difference_in_changes_between_members_as_percent_of_their_mean_size": 8.9}}}]}